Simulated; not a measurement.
{"formula": "VS2", "space_group": "Fmm2", "property": "orbital make-up of the electronic states", "method": {"name": "r²SCAN+rVV10, with Löwdin's projections of the states", "program": "our DFT code", "known_error": "In our tests on 61 crystals, our DFT code and VASP agreed within 0.05 eV on a centre and 1 point on a share nine times in ten, but another choice of orbitals often changes a share by 10 to 60% of itself, and typically moves a centre by 0.1 eV, or by 0.3 for an early metal's d and 0.7 for a metal's p."}, "notes": ["Our DFT code projects the states on free atoms' orbitals, made orthogonal by Löwdin's method, and our own script averages over energy, so counts and shares are approximate.", "A shell's centre is the mean energy of the middle 80% of its filled states, over all its element's atoms, and its marks are the means around their 10% and 90% points. Its count includes its share of the bonds, so a formally empty shell has one too.", "Energies are from the valence-band top, and states are counted down to −17 eV. A shell may have gaps between its marks, so its centre is a mean and needn't be a level. Weight in a distant band can pull a mark far out, and the centre too.", "The shares of the highest filled and the lowest empty state are means over any states that are degenerate with them. Those within 0.3 eV can differ, since a flatter band nearby can outweigh that state.", "The rest of the states lies in shells that aren't named, such as most elements' outer s, or in no orbital, as between the atoms. Most metals' empty p shells aren't projected on, so their neighbours' counts and shares take in part of that weight.", "The remaining notes are on the crystal's structure and ground state.", "r²SCAN+rVV10 can choose the wrong magnetic order, or give one to a crystal that really has none."], "caution": "The crystal's structure or ground state is in some doubt; see the notes after the results.", "values": {"filled_shells": {"V 3d": {"electrons_per_atom": 3.8, "centre_eV": -2.71, "lower_mark_eV": -6.9, "upper_mark_eV": -0.8}, "S 3p": {"electrons_per_atom": 4.4, "centre_eV": -3.31, "lower_mark_eV": -5.5, "upper_mark_eV": -1.4}}, "shares_within_0.3_eV_of_the_valence_band_top_percent": {"V 3d": 59, "S 3p": 37, "the rest": 4}, "shares_within_0.3_eV_of_the_conduction_band_bottom_percent": {"V 3d": 81, "S 3p": 12, "the rest": 7}, "shares_of_the_highest_filled_state_percent": {"V 3d": 62, "S 3p": 34, "the rest": 4}, "shares_of_the_lowest_empty_state_percent": {"V 3d": 76, "S 3p": 14, "the rest": 10}}, "structure": {"cell": {"a": 3.181, "b": 12.305, "c": 5.487}, "sites": [["V", "4a", 0, 0, 0], ["S", "8c", 0, 0.1203, 0.3336]], "relaxed_in": "r²SCAN+rVV10", "starting_structure": "a calculated one from the Open Quantum Materials Database"}, "ground_state": {"method": "r²SCAN+rVV10", "program": "our DFT code", "energy_above_hull_meV_per_atom": 18, "magnetic_order": "antiferromagnetic"}, "notes_on_the_results": {"notes": ["The remaining notes are on the crystal's structure and ground state.", "The crystal's relaxation moved far from the starting structure.", "Calculated moments can open a gap as narrow as this crystal's in one that is really a metal, as r²SCAN's do in TaSe₂, though a real gap may also be wider."]}, "run_times": {"this_property": ["Our DFT code, r²SCAN+rVV10 single point with density of states (6 atoms, 363 k-points, 2,000-point k-mesh for the density of states, spin-polarised): 36 s on 16 vCPUs (AMD EPYC)."]}}